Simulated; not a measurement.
{"formula": "InAl7N8", "space_group": "Cm", "property": "spin–orbit splittings at the band edges", "method": {"name": "r²SCAN with spin–orbit coupling", "program": "dft", "known_error": "In our tests on 11 semiconductors with no atom heavier than tellurium, r²SCAN's split-off energies were typically 5% under the measured ones (in Carrier and Wei, arXiv:cond-mat/0403409), while its gaps are usually too narrow, and its spin splittings have had only one test against measurement (Sakano et al., arXiv:1205.3005)."}, "notes": ["The bands, and so the gap, were made self-consistent with spin–orbit coupling, with no atom moved.", "The remaining notes are on the crystal's structure and ground state.", "The gap in r²SCAN is typically 20 to 30% too narrow, by our tests."], "structure": {"cell": {"a": 10.17, "b": 6.314, "c": 7.463, "beta": 132.77}, "sites": [["In", "2a", 0, 0, 0], ["Al", "2a", 0.0872, 0, 0.6678], ["Al", "2a", 0.5007, 0, 0.0077], ["Al", "2a", 0.5767, 0, 0.6676], ["Al", "4b", 0.2497, 0.2528, 0.5039], ["Al", "4b", 0.3372, 0.2498, 0.1753], ["N", "2a", 0.2086, 0, 0.0022], ["N", "2a", 0.277, 0, 0.6696], ["N", "2a", 0.6919, 0, 0.0059], ["N", "2a", 0.7505, 0, 0.6437], ["N", "4b", 0.0273, 0.2674, 0.1858], ["N", "4b", 0.4389, 0.2528, 0.5055]], "relaxed_in": "r²SCAN", "starting_structure": "an ordered model of a disordered alloy, made by putting other elements into a structure from the Materials Project or the Crystallography Open Database and relaxing it with the learned potential PET-OMat"}, "values": {"r²SCAN_gap_without_the_coupling_eV": 3.78, "r²SCAN_gap_with_the_coupling_eV": 3.77, "valence_top_at": "Γ", "conduction_bottom_at": "Γ", "valence_spin_splitting_meV": 0, "valence_spin_splitting_coefficient_α_eV_Å": 0.08, "conduction_spin_splitting_meV": 0, "conduction_spin_splitting_coefficient_α_eV_Å": "under 0.05"}, "ground_state": {"method": "r²SCAN", "program": "dft", "energy_above_hull_meV_per_atom": 46, "magnetic_order": "none"}, "notes_on_the_results": {"notes": ["Without the coupling, the valence edge at Γ has three levels within 90 meV. With it, the second pair of levels there lies 24 meV lower than the first, and the third 101 meV lower. The closest fit to one threefold level has a split-off energy of 35 meV. That doesn't count as a value, since unrelated levels can fit so small an energy by chance.", "Without the coupling, the conduction edge isn't a threefold level that lies clear of the other bands, so it gets no split-off energy.", "Spins at the valence edge: the band's two branches lie within 1 meV of each other. Near Γ they part by 2αk, with a linear coefficient α of 0.08 eV Å along [0 1 0] and next to nothing across it. The spins keep mostly to one axis, roughly along [1 0 3]. Their component along it makes up 100% of their squared length, with each direction of k weighted by its splitting squared. By the same measure, Rashba's pattern makes up 53%.", "Spins at the conduction edge: the band's two branches lie within 1 meV of each other. Near Γ they have no splitting that is linear in k, or one with a coefficient under 0.05 eV Å."]}, "run_times": {"this_property": ["r²SCAN+SOC single point with band energies (16 atoms, 63 k-points, with a search for the band edges over many further k-points): 18 s on 16 vCPUs (AMD EPYC)."]}}